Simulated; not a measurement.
{"formula": "UNI", "space_group": "P4/nmm", "property": "Bader charges", "method": {"name": "r²SCAN+rVV10, with Bader's analysis of the density", "program": "our DFT code", "known_error": "In our tests on over 100 crystals, our DFT code's and VASP's mean charges of an element differed by 0.01 e in the median, and by about 0.3 e at most, in perchlorates, where our DFT code's match a calculation with all the electrons."}, "notes": ["A Bader charge is not an oxidation state: in a salt it's usually smaller, and in an alloy it also counts how the atoms share the space.", "Our own script averages the atoms' charges, and gives any maximum of the density on a bond between two like atoms of a non-metal or metalloid to those atoms.", "Electrons between the atoms, as in an electride, count as an atom's unless the density has a maximum there.", "The values leave out spin–orbit coupling.", "The remaining notes are on the crystal's structure and ground state.", "A partly filled 5f shell has several states in r²SCAN, and a calculation can end in one that is up to 0.1 eV per atom above the lowest, with another gap and another ranking of the magnetic orders. In our tests against measurement, r²SCAN bound U₂N₃ too strongly, by 0.12 to 0.15 eV per atom, though it had UN's formation energy right.", "The ground state's moments on uranium are the spins alone, without the orbital moments that spin–orbit coupling brings. The real moments on uranium, and their order, may be quite different, or they may vanish.", "r²SCAN+rVV10 can give a metal moments that are too large, or that the real one lacks, and can choose the wrong order."], "caution": "The crystal's structure or ground state is in some doubt; see the notes after the results.", "structure": {"origin_choice": 2, "cell": {"a": 3.909, "c": 9.418}, "sites": [["U", "2c", 0.25, 0.25, 0.1218], ["N", "2a", 0.75, 0.25, 0], ["I", "2c", 0.25, 0.25, 0.669]], "relaxed_in": "r²SCAN+rVV10", "starting_structure": "a measured one from the Crystallography Open Database"}, "values": {"mean_charges_e": {"U": 2.17, "N": -1.54, "I": -0.63}, "mean_basin_volumes_Å3": {"U": 19.1, "N": 12.0, "I": 40.9}}, "ground_state": {"method": "r²SCAN+rVV10", "program": "our DFT code", "energy_above_hull_meV_per_atom": 0, "magnetic_order": "ferromagnetic", "kind_of_order_is_decided_in_this_method": false}, "notes_on_the_results": {"notes": ["The remaining notes are on the crystal's structure and ground state.", "The magnetic order is undecided, since the lowest states are too close to rank with confidence.", "r²SCAN puts the filled 5f levels of uranium too high and the empty ones too low, which can close a gap, and then makes its magnetic order unreliable. Such salts are usually insulators, so the real crystal may well have a gap.", "Spin–orbit coupling takes the ground state's density of states at the Fermi level from 0.48 to 0.37 per eV per atom."]}, "run_times": {"this_property": ["Our DFT code, r²SCAN+rVV10 single point with Bader charges (6 atoms, 1,024 k-points, spin-polarised): 34 s on 16 vCPUs (AMD EPYC)."]}}